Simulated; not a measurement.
{"material": "RhSb on β-Ga₂O₃(001)", "family": "contacts to zinc oxide and gallium oxide", "design": {"semiconductor": "beta-Ga2O3", "face": "(001)", "contact": "RhSb"}, "name": "RhSb on β-Ga₂O₃(001)", "semiconductor": "beta-Ga2O3", "semiconductor_face": "(001)", "contact": "RhSb", "contact_structure": "relaxed from COD 9009911", "contact_space_group": "Pnma", "spin": "none, so any magnetic order is left out", "terminating_element": null, "segregated_element": null, "method": "Periodic cells of alternating semiconductor and contact, each with two interfaces and its own orientation of the contact, which takes the strain. The learned potential PET-MAD chose each cell's endings and arrangement. The DFT code then relaxed all but the semiconductor's middle in r²SCAN (PAW, 480 eV). A barrier joins r²SCAN's Fermi level to the bulk's HSE06 band edges through the electrostatic potential in that middle. It and the interface energy are means of the cell's two interfaces. The interface energy is against the bulk semiconductor and the strained contact, whose strain energy is the learned potential's, at the chemical potentials given, which are in the middle of any range that is left free, and against the pure element for any added atoms. That with no reservoir has each cell at the potentials that favour it least, of those that the two crystals allow. A relaxation has settled once its forces are under 0.12 eV/Å and the next step promises under 0.03 eV, or once they are under 0.35 eV/Å and two steps have gained under 0.03 eV.", "check_against_measurements": {"summary": "This method failed its comparison with measurements on such contacts. Against published electron barriers of 28 contacts on ZnO and β-Ga₂O₃, it was 0.57 eV off (root mean square), and 0.28 eV too low on average. The difference between two contacts was 0.75 eV off, which is worse than the 0.25 eV of predicting none, as it makes barriers vary with the metal far more than measured ones do. Compounds and interface energies are unchecked. That comparison came before the search was made to favour stoichiometric faces, and a rerun of most of its cases was still worse than predicting none. The calculated gaps of ZnO and β-Ga₂O₃ are only 2.50 and 4.19 eV, against a measured 3.35 (as quoted in Allen's thesis, University of Canterbury, 2008) and 4.88 (as quoted by Mock et al., Physical Review B 96, 245205, 2017), so hole barriers are probably too low. So these values are this method's, and aren't known to be a real contact's.", "properties": {}}, "notes": ["every interface is clean and at 0 K; the search lets the outer 3 to 4 Å of each crystal mix, which for a reactive metal can take up most or all of the contact, as that may be only 11 Å thick", "the search is short and can miss the lowest arrangement, and the barriers have no image lowering or band bending", "the k-mesh is shifted to leave out the zone's centre, so states at a band's very edge aren't sampled; a negative barrier means that the Fermi level lies in the band, and its size is rough", "in choosing the cells, any more or less O than a stoichiometric face has was priced at whichever end of the semiconductor's range of chemical potentials favours it least"], "caution": "Some of these results are doubtful; see the notes after them.", "electron_barrier_eV": 0.98, "hole_barrier_eV": 3.21, "hse06_band_gap_eV": 4.19, "interface_energy_J_per_m2": 1.48, "interface_energy_with_no_reservoir_J_per_m2": 1.62, "values_are": "means over the cells", "cells_without_a_result": 0, "barrier_standard_error_eV": 0.14, "barrier_standard_error_is": "from the 0.27 eV by which such a contact's cells usually scatter", "chemical_potentials_against_the_elements_eV": {"Ga": -2.61, "O": -1.74, "Rh": -0.52, "Sb": -0.52}, "cells": [{"contact_face": "(111)", "contact_strains_percent": [6.9, 1.8], "area_angstrom2": 55.9, "formula": "Ga48O72Rh18Sb20", "electron_barrier_eV": 1.18, "hole_barrier_eV": 3.0, "interface_energy_J_per_m2": 1.27, "k_mesh": [4, 4, 1], "largest_force_eV_per_angstrom": 0.094, "relaxation_settled": true, "thickest_mixed_layer_angstrom": 0.0, "contact_atoms": 38, "contact_atoms_over_3.6_angstrom_from_the_semiconductors": 26, "structure_from_the_learned_potential": {"lattice_angstrom": [[4.557, 6.128, 0.0], [-4.557, 6.128, 0.0], [-1.793, -2.76, 36.645]], "species": ["Sb", "Sb", "Rh", "Sb", "Rh", "Rh", "Rh", "Sb", "Rh", "Sb", "Sb", "Sb", "O", "O", "O", "Ga", "Ga", "Ga", "O", "O", "O", "Ga", "Ga", "Ga", "O", "O", "O", "O", "O", "O", "Ga", "Ga", "Ga", "O", "O", "O", "Ga", "Ga", "Ga", "O", "O", "O", "O", "O", "O", "Ga", "Ga", "Ga", "O", "O", "O", "Ga", "Ga", "Ga", "O", "O", "O", "O", "O", "O", "Ga", "Ga", "Ga", "O", "O", "O", "Ga", "Ga", "Ga", "O", "O", "O", "O", "O", "O", "Ga", "Ga", "Ga", "O", "O", "O", "Ga", "Ga", "Ga", "O", "O", "O", "O", "O", "O", "Ga", "Ga", "Ga", "O", "O", "O", "Ga", "Ga", "Ga", "O", "O", "O", "O", "O", "O", "Ga", "Ga", "Ga", "O", "O", "O", "Ga", "Ga", "Ga", "O", "O", "O", "O", "O", "O", "Ga", "Ga", "Ga", "O", "O", "O", "Ga", "Ga", "Ga", "O", "O", "O", "Sb", "Sb", "Sb", "Rh", "Sb", "Rh", "Rh", "Rh", "Sb", "Rh", "Rh", "Sb", "Sb", "Sb", "Rh", "Rh", "Sb", "Rh", "Sb", "Sb", "Rh", "Sb", "Rh", "Rh", "Sb", "Rh"], "cartesian_positions_angstrom": [[-0.549, 7.45, -15.572], [0.534, 4.043, -15.392], [-1.336, 10.129, -15.338], [3.303, 6.789, -15.216], [1.281, 8.821, -14.184], [-1.543, 5.49, -14.042], [1.42, 3.552, -12.852], [-3.294, 7.002, -12.688], [3.172, 6.528, -12.713], [-0.553, 10.091, -12.687], [0.548, 6.152, -12.62], [-1.25, 3.226, -12.582], [-3.039, 6.33, -10.74], [0.024, 6.292, -10.704], [3.056, 6.283, -10.614], [1.494, 3.398, -10.337], [-0.039, 9.503, -10.115], [-1.529, 3.306, -10.019], [-1.551, 8.506, -9.854], [1.463, 8.49, -9.838], [0.033, 2.381, -9.734], [-1.539, 6.619, -9.521], [0.0, 0.472, -9.5], [1.552, 6.565, -9.478], [1.507, 4.67, -8.882], [-1.533, 4.727, -8.848], [0.018, 10.835, -8.825], [-0.002, 6.746, -8.131], [-3.037, 6.746, -8.112], [3.026, 6.745, -8.067], [0.007, 4.848, -7.429], [3.031, 4.845, -7.42], [-3.04, 4.868, -7.389], [1.522, 9.074, -7.109], [-1.511, 9.069, -7.113], [-0.013, 2.952, -7.072], [-3.041, 8.093, -6.808], [0.004, 8.073, -6.8], [3.034, 8.078, -6.767], [-1.512, 5.22, -6.266], [-0.006, 11.343, -6.262], [1.515, 5.208, -6.273], [3.035, 7.596, -5.014], [0.003, 7.606, -5.034], [-3.038, 7.612, -5.038], [-1.519, 4.751, -4.484], [0.0, 10.878, -4.484], [1.519, 4.751, -4.484], [-1.519, 9.885, -4.196], [0.0, 3.757, -4.196], [1.519, 9.885, -4.196], [-1.519, 7.976, -3.866], [0.0, 1.848, -3.866], [1.519, 7.976, -3.866], [-1.519, 6.085, -3.178], [0.0, 12.213, -3.178], [1.519, 6.085, -3.178], [3.038, 8.141, -2.462], [0.0, 8.141, -2.462], [-3.038, 8.141, -2.462], [3.038, 6.251, -1.775], [0.0, 6.251, -1.775], [-3.038, 6.251, -1.775], [3.038, 4.341, -1.445], [0.0, 4.341, -1.445], [-3.038, 4.341, -1.445], [-1.519, 3.348, -1.156], [0.0, 9.476, -1.156], [1.519, 3.348, -1.156], [-1.519, 6.604, -0.616], [0.0, 0.476, -0.616], [1.519, 6.604, -0.616], [-1.519, 2.88, 0.616], [0.0, 9.008, 0.616], [1.519, 2.88, 0.616], [-1.519, 6.136, 1.156], [0.0, 0.008, 1.156], [1.519, 6.136, 1.156], [3.038, 5.143, 1.445], [0.0, 5.143, 1.445], [-3.038, 5.143, 1.445], [-1.519, 9.361, 1.775], [0.0, 3.233, 1.775], [1.519, 9.361, 1.775], [-1.519, 7.471, 2.462], [0.0, 1.343, 2.462], [1.519, 7.471, 2.462], [-1.519, 3.399, 3.178], [0.0, 9.527, 3.178], [1.519, 3.399, 3.178], [3.038, 7.636, 3.866], [0.0, 7.636, 3.866], [-3.038, 7.636, 3.866], [3.038, 5.727, 4.196], [0.0, 5.727, 4.196], [-3.038, 5.727, 4.196], [-1.519, 4.734, 4.484], [0.0, 10.861, 4.484], [1.519, 4.734, 4.484], [-1.522, 8.007, 5.034], [0.004, 1.889, 5.015], [1.519, 8.001, 5.038], [-1.514, 4.271, 6.263], [-0.007, 10.393, 6.267], [1.522, 4.278, 6.274], [0.005, 1.407, 6.768], [-1.521, 7.54, 6.8], [1.523, 7.519, 6.808], [3.053, 6.532, 7.072], [-0.007, 6.543, 7.113], [-3.04, 6.539, 7.108], [-3.038, 4.617, 7.389], [0.006, 4.639, 7.42], [3.031, 4.636, 7.429], [0.012, 2.74, 8.068], [1.516, 8.868, 8.111], [-1.517, 8.867, 8.13], [-1.539, 4.779, 8.825], [0.012, 10.886, 8.848], [1.531, 4.815, 8.884], [1.485, 2.92, 9.478], [-1.523, 2.885, 9.5], [0.018, 8.993, 9.522], [3.006, 7.103, 9.734], [-2.981, 7.124, 9.838], [0.032, 7.105, 9.855], [0.011, 0.053, 10.016], [-1.481, 6.11, 10.115], [1.545, 6.088, 10.334], [-0.021, 3.2, 10.614], [-1.543, 9.32, 10.702], [1.518, 9.285, 10.741], [4.294, 6.258, 12.579], [-2.066, 9.467, 12.617], [-0.961, 5.523, 12.684], [-0.13, 2.949, 12.715], [1.774, 8.612, 12.688], [1.622, 5.934, 12.849], [0.023, 10.123, 14.039], [-2.805, 6.788, 14.194], [-0.265, 2.687, 15.217], [-0.186, 5.468, 15.328], [1.714, 8.022, 15.686], [2.5, 5.434, 15.39], [-0.971, 8.156, 15.569], [-2.815, 4.781, 15.86], [-0.184, 0.629, 16.828], [1.563, 3.385, 17.032], [-0.33, 5.378, 17.946], [-0.311, 8.145, 18.16], [2.36, 8.114, 18.21], [3.44, 4.728, 18.432], [-3.002, 4.7, 18.48], [-2.983, 7.464, 18.695], [-0.319, 3.336, 19.613], [1.426, 6.092, 19.815], [-0.498, 8.06, 20.786], [-0.473, 10.95, 20.952]]}, "structure_relaxed_in_r2scan": {"lattice_angstrom": [[4.557, 6.128, 0.0], [-4.557, 6.128, 0.0], [-1.754, -2.868, 36.651]], "species": ["Sb", "Sb", "Rh", "Sb", "Rh", "Rh", "Rh", "Sb", "Rh", "Sb", "Sb", "Sb", "O", "O", "O", "Ga", "Ga", "Ga", "O", "O", "O", "Ga", "Ga", "Ga", "O", "O", "O", "O", "O", "O", "Ga", "Ga", "Ga", "O", "O", "O", "Ga", "Ga", "Ga", "O", "O", "O", "O", "O", "O", "Ga", "Ga", "Ga", "O", "O", "O", "Ga", "Ga", "Ga", "O", "O", "O", "O", "O", "O", "Ga", "Ga", "Ga", "O", "O", "O", "Ga", "Ga", "Ga", "O", "O", "O", "O", "O", "O", "Ga", "Ga", "Ga", "O", "O", "O", "Ga", "Ga", "Ga", "O", "O", "O", "O", "O", "O", "Ga", "Ga", "Ga", "O", "O", "O", "Ga", "Ga", "Ga", "O", "O", "O", "O", "O", "O", "Ga", "Ga", "Ga", "O", "O", "O", "Ga", "Ga", "Ga", "O", "O", "O", "O", "O", "O", "Ga", "Ga", "Ga", "O", "O", "O", "Ga", "Ga", "Ga", "O", "O", "O", "Sb", "Sb", "Sb", "Rh", "Sb", "Rh", "Rh", "Rh", "Sb", "Rh", "Rh", "Sb", "Sb", "Sb", "Rh", "Rh", "Sb", "Rh", "Sb", "Sb", "Rh", "Sb", "Rh", "Rh", "Sb", "Rh"], "cartesian_positions_angstrom": [[-0.557, 7.482, -15.568], [0.494, 4.078, -15.399], [-1.375, 10.153, -15.392], [3.271, 6.778, -15.191], [1.245, 8.914, -14.282], [-1.573, 5.547, -14.073], [1.44, 3.536, -12.874], [-3.318, 6.989, -12.667], [3.126, 6.49, -12.699], [-0.558, 10.077, -12.676], [0.514, 6.098, -12.605], [-1.285, 3.271, -12.626], [-3.036, 6.349, -10.725], [0.035, 6.274, -10.686], [3.059, 6.279, -10.603], [1.51, 3.378, -10.332], [-0.01, 9.512, -10.109], [-1.528, 3.322, -10.056], [-1.526, 8.506, -9.842], [1.48, 8.482, -9.82], [0.029, 2.385, -9.75], [-1.528, 6.62, -9.504], [0.001, 0.479, -9.488], [1.561, 6.568, -9.465], [1.518, 4.666, -8.871], [-1.53, 4.723, -8.838], [0.029, 10.838, -8.804], [-0.0, 6.746, -8.119], [-3.029, 6.754, -8.104], [3.034, 6.746, -8.057], [0.01, 4.849, -7.438], [3.036, 4.849, -7.422], [-3.037, 4.873, -7.395], [1.524, 9.081, -7.091], [-1.508, 9.076, -7.096], [-0.009, 2.957, -7.066], [-3.038, 8.102, -6.807], [0.007, 8.081, -6.8], [3.038, 8.088, -6.77], [-1.509, 5.212, -6.263], [-0.003, 11.343, -6.254], [1.518, 5.199, -6.269], [3.036, 7.61, -5.01], [0.003, 7.618, -5.028], [-3.037, 7.625, -5.032], [-1.519, 4.751, -4.484], [0.0, 10.878, -4.484], [1.519, 4.751, -4.484], [-1.519, 9.885, -4.196], [0.0, 3.757, -4.196], [1.519, 9.885, -4.196], [-1.519, 7.976, -3.866], [0.0, 1.848, -3.866], [1.519, 7.976, -3.866], [-1.519, 6.085, -3.178], [0.0, 12.213, -3.178], [1.519, 6.085, -3.178], [3.038, 8.141, -2.462], [0.0, 8.141, -2.462], [-3.038, 8.141, -2.462], [3.038, 6.251, -1.775], [0.0, 6.251, -1.775], [-3.038, 6.251, -1.775], [3.038, 4.341, -1.445], [0.0, 4.341, -1.445], [-3.038, 4.341, -1.445], [-1.519, 3.348, -1.156], [0.0, 9.476, -1.156], [1.519, 3.348, -1.156], [-1.519, 6.604, -0.616], [0.0, 0.476, -0.616], [1.519, 6.604, -0.616], [-1.519, 2.88, 0.616], [0.0, 9.008, 0.616], [1.519, 2.88, 0.616], [-1.519, 6.136, 1.156], [0.0, 0.008, 1.156], [1.519, 6.136, 1.156], [3.038, 5.143, 1.445], [0.0, 5.143, 1.445], [-3.038, 5.143, 1.445], [-1.519, 9.361, 1.775], [0.0, 3.233, 1.775], [1.519, 9.361, 1.775], [-1.519, 7.471, 2.462], [0.0, 1.343, 2.462], [1.519, 7.471, 2.462], [-1.519, 3.399, 3.178], [0.0, 9.527, 3.178], [1.519, 3.399, 3.178], [3.038, 7.636, 3.866], [0.0, 7.636, 3.866], [-3.038, 7.636, 3.866], [3.038, 5.727, 4.196], [0.0, 5.727, 4.196], [-3.038, 5.727, 4.196], [-1.519, 4.734, 4.484], [0.0, 10.861, 4.484], [1.519, 4.734, 4.484], [-1.522, 7.995, 5.028], [0.002, 1.875, 5.01], [1.518, 7.988, 5.032], [-1.518, 4.271, 6.255], [-0.012, 10.402, 6.263], [1.519, 4.287, 6.269], [-0.001, 1.399, 6.77], [-1.528, 7.534, 6.801], [1.517, 7.513, 6.807], [3.046, 6.53, 7.065], [-0.013, 6.539, 7.095], [-3.045, 6.534, 7.09], [-3.042, 4.614, 7.394], [-0.0, 4.638, 7.422], [3.026, 4.638, 7.438], [0.002, 2.742, 8.057], [1.507, 8.861, 8.103], [-1.521, 8.869, 8.119], [-1.551, 4.778, 8.804], [0.007, 10.893, 8.838], [1.517, 4.822, 8.87], [1.474, 2.92, 9.466], [-1.524, 2.882, 9.488], [0.005, 8.996, 9.504], [3.004, 7.105, 9.748], [-3.004, 7.134, 9.818], [0.002, 7.111, 9.84], [0.004, 0.039, 10.055], [-1.513, 6.105, 10.108], [1.524, 6.111, 10.331], [-0.025, 3.21, 10.602], [-1.559, 9.342, 10.688], [1.512, 9.269, 10.725], [4.315, 6.23, 12.623], [-2.039, 9.522, 12.606], [-0.969, 5.548, 12.676], [-0.095, 3.006, 12.699], [1.79, 8.634, 12.669], [1.592, 5.959, 12.872], [0.046, 10.087, 14.072], [-2.77, 6.725, 14.274], [-0.246, 2.739, 15.192], [-0.155, 5.491, 15.393], [1.714, 8.037, 15.699], [2.534, 5.436, 15.399], [-0.975, 8.16, 15.57], [-2.774, 4.712, 15.889], [-0.21, 0.693, 16.814], [1.614, 3.31, 17.046], [-0.33, 5.363, 17.969], [-0.266, 8.05, 18.155], [2.381, 8.072, 18.238], [3.446, 4.71, 18.414], [-3.022, 4.733, 18.497], [-2.958, 7.42, 18.683], [-0.343, 3.345, 19.604], [1.479, 5.959, 19.839], [-0.512, 8.065, 20.762], [-0.441, 10.869, 20.955]]}}, {"contact_face": "(010)", "contact_strains_percent": [1.3, -4.2], "area_angstrom2": 74.5, "formula": "Ga64O96Rh32Sb32", "electron_barrier_eV": 1.1, "hole_barrier_eV": 3.08, "interface_energy_J_per_m2": 1.65, "k_mesh": [4, 2, 1], "largest_force_eV_per_angstrom": 0.093, "relaxation_settled": true, "thickest_mixed_layer_angstrom": 0.0, "contact_atoms": 64, "contact_atoms_over_3.6_angstrom_from_the_semiconductors": 48, "structure_from_the_learned_potential": {"lattice_angstrom": [[-6.077, 0.0, 0.0], [0.0, -12.256, 0.0], [2.425, -0.302, 38.724]], "species": ["Sb", "Sb", "Sb", "Sb", "Rh", "Rh", "Rh", "Rh", "Rh", "Rh", "Rh", "Sb", "Sb", "Sb", "Sb", "Rh", "O", "O", "O", "O", "Ga", "Ga", "Ga", "Ga", "O", "O", "O", "O", "Ga", "Ga", "Ga", "Ga", "O", "O", "O", "O", "O", "O", "O", "O", "Ga", "Ga", "Ga", "Ga", "O", "O", "O", "O", "Ga", "Ga", "Ga", "Ga", "O", "O", "O", "O", "O", "O", "O", "O", "Ga", "Ga", "Ga", "Ga", "O", "O", "O", "O", "Ga", "Ga", "Ga", "Ga", "O", "O", "O", "O", "O", "O", "O", "O", "Ga", "Ga", "Ga", "Ga", "O", "O", "O", "O", "Ga", "Ga", "Ga", "Ga", "O", "O", "O", "O", "O", "O", "O", "O", "Ga", "Ga", "Ga", "Ga", "O", "O", "O", "O", "Ga", "Ga", "Ga", "Ga", "O", "O", "O", "O", "O", "O", "O", "O", "Ga", "Ga", "Ga", "Ga", "O", "O", "O", "O", "Ga", "Ga", "Ga", "Ga", "O", "O", "O", "O", "O", "O", "O", "O", "Ga", "Ga", "Ga", "Ga", "O", "O", "O", "O", "Ga", "Ga", "Ga", "Ga", "O", "O", "O", "O", "O", "O", "O", "O", "Ga", "Ga", "Ga", "Ga", "O", "O", "O", "O", "Ga", "Ga", "Ga", "Ga", "O", "O", "O", "O", "Rh", "Sb", "Sb", "Sb", "Sb", "Rh", "Rh", "Rh", "Rh", "Rh", "Rh", "Rh", "Sb", "Sb", "Sb", "Sb", "Rh", "Rh", "Sb", "Sb", "Sb", "Sb", "Rh", "Rh", "Rh", "Rh", "Sb", "Sb", "Rh", "Rh", "Sb", "Sb", "Rh", "Rh", "Sb", "Sb", "Sb", "Sb", "Rh", "Rh", "Rh", "Rh", "Sb", "Sb", "Rh", "Rh", "Sb", "Sb"], "cartesian_positions_angstrom": [[-0.087, -7.906, -14.493], [-3.194, -9.854, -14.472], [-0.162, -1.821, -14.453], [-3.162, -3.669, -14.401], [-1.988, -6.131, -14.357], [-5.114, -11.641, -14.361], [-2.075, -12.284, -14.346], [-5.008, -5.488, -14.311], [-1.778, -8.619, -12.647], [-4.884, -9.134, -12.593], [-4.981, -2.987, -12.544], [-0.82, -10.958, -12.489], [-0.683, -4.858, -12.472], [-3.874, -0.702, -12.443], [-3.655, -6.869, -12.439], [-1.9, -2.461, -12.432], [-1.292, -11.957, -10.764], [-0.207, -5.876, -10.759], [-3.223, -5.926, -10.707], [-4.35, -12.062, -10.705], [-0.105, -2.696, -10.26], [-1.495, -8.86, -10.213], [-3.009, -2.793, -10.197], [-4.55, -8.912, -10.146], [-4.611, -3.712, -9.879], [-3.006, -9.865, -9.748], [-6.06, -9.872, -9.69], [-1.535, -3.778, -9.626], [-4.679, -5.611, -9.483], [-2.922, -11.754, -9.456], [-1.618, -5.668, -9.439], [-5.978, -11.773, -9.435], [-4.609, -7.53, -8.875], [-6.054, -1.404, -8.886], [-2.985, -1.415, -8.877], [-1.553, -7.538, -8.86], [-3.095, -5.508, -8.105], [-4.518, -11.637, -8.101], [-0.02, -5.512, -8.099], [-1.488, -11.638, -8.094], [-4.533, -1.288, -7.425], [-1.504, -1.29, -7.413], [-0.017, -7.41, -7.41], [-3.065, -7.404, -7.41], [-4.548, -3.192, -7.144], [-3.05, -9.304, -7.09], [-0.005, -9.304, -7.066], [-1.515, -3.174, -7.04], [0.006, -4.164, -6.788], [-3.033, -4.172, -6.784], [-1.527, -10.288, -6.782], [-4.564, -10.299, -6.777], [-4.574, -7.043, -6.271], [-3.029, -0.92, -6.276], [-1.536, -7.036, -6.274], [0.021, -0.925, -6.282], [-4.558, -10.788, -5.025], [-3.041, -4.656, -5.027], [-1.522, -10.783, -5.029], [0.005, -4.652, -5.031], [-4.557, -7.505, -4.484], [-3.038, -1.377, -4.484], [-1.519, -7.505, -4.484], [0.0, -1.377, -4.484], [-4.557, -2.371, -4.196], [-3.038, -8.498, -4.196], [-1.519, -2.371, -4.196], [0.0, -8.498, -4.196], [-4.557, -4.28, -3.866], [-3.038, -10.408, -3.866], [-1.519, -4.28, -3.866], [0.0, -10.408, -3.866], [-4.557, -6.171, -3.178], [-3.038, -0.043, -3.178], [-1.519, -6.171, -3.178], [0.0, -0.043, -3.178], [-4.557, -10.242, -2.462], [-3.038, -4.115, -2.462], [-1.519, -10.242, -2.462], [0.0, -4.115, -2.462], [-4.557, -12.133, -1.775], [-3.038, -6.005, -1.775], [-1.519, -12.133, -1.775], [0.0, -6.005, -1.775], [-4.557, -1.787, -1.445], [-3.038, -7.915, -1.445], [-1.519, -1.787, -1.445], [0.0, -7.915, -1.445], [-4.557, -8.908, -1.156], [-3.038, -2.78, -1.156], [-1.519, -8.908, -1.156], [0.0, -2.78, -1.156], [-4.557, -5.652, -0.616], [-3.038, -11.78, -0.616], [-1.519, -5.652, -0.616], [0.0, -11.78, -0.616], [-4.557, -9.376, 0.616], [-3.038, -3.248, 0.616], [-1.519, -9.376, 0.616], [0.0, -3.248, 0.616], [-4.557, -6.119, 1.156], [-3.038, -12.247, 1.156], [-1.519, -6.119, 1.156], [0.0, -12.247, 1.156], [-4.557, -0.985, 1.445], [-3.038, -7.113, 1.445], [-1.519, -0.985, 1.445], [0.0, -7.113, 1.445], [-4.557, -2.894, 1.775], [-3.038, -9.022, 1.775], [-1.519, -2.894, 1.775], [0.0, -9.022, 1.775], [-4.557, -4.785, 2.462], [-3.038, -10.913, 2.462], [-1.519, -4.785, 2.462], [0.0, -10.913, 2.462], [-4.557, -8.857, 3.178], [-3.038, -2.729, 3.178], [-1.519, -8.857, 3.178], [0.0, -2.729, 3.178], [-4.557, -10.747, 3.866], [-3.038, -4.619, 3.866], [-1.519, -10.747, 3.866], [0.0, -4.619, 3.866], [-4.557, -0.401, 4.196], [-3.038, -6.529, 4.196], [-1.519, -0.401, 4.196], [0.0, -6.529, 4.196], [-4.557, -7.522, 4.484], [-3.038, -1.394, 4.484], [-1.519, -7.522, 4.484], [0.0, -1.394, 4.484], [-4.554, -4.243, 5.028], [-3.037, -10.367, 5.025], [-1.524, -4.246, 5.031], [0.003, -10.372, 5.03], [-4.567, -7.98, 6.275], [-3.023, -1.855, 6.271], [-1.541, -7.973, 6.282], [0.018, -1.862, 6.274], [-3.03, -10.855, 6.778], [-6.067, -10.866, 6.783], [-4.562, -4.728, 6.784], [-1.524, -4.735, 6.788], [-0.004, -5.727, 7.037], [-1.513, -11.852, 7.067], [-4.544, -11.851, 7.088], [-3.046, -5.708, 7.144], [-4.531, -1.496, 7.411], [-1.503, -1.49, 7.408], [-0.016, -7.61, 7.413], [-3.064, -7.611, 7.425], [-0.033, -9.517, 8.094], [-1.501, -3.386, 8.099], [-3.079, -9.516, 8.101], [-4.501, -3.391, 8.105], [-6.045, -1.36, 8.858], [-4.61, -7.483, 8.875], [-2.986, -1.369, 8.875], [-1.544, -7.494, 8.887], [-1.623, -9.381, 9.438], [-5.978, -3.23, 9.44], [-4.679, -9.398, 9.459], [-2.917, -3.29, 9.483], [-6.058, -5.121, 9.621], [-1.536, -11.284, 9.692], [-4.591, -11.288, 9.75], [-2.981, -5.19, 9.882], [-3.047, 0.014, 10.141], [-4.585, -6.104, 10.193], [-0.024, -0.038, 10.208], [-1.408, -6.203, 10.26], [-4.375, -2.975, 10.707], [-3.248, -9.093, 10.706], [-1.313, -3.017, 10.758], [-0.229, -9.198, 10.764], [-5.7, -6.43, 12.425], [-3.938, -2.025, 12.436], [-3.724, -8.189, 12.444], [-0.834, -4.035, 12.474], [-0.7, -10.192, 12.493], [-2.615, -5.903, 12.549], [-2.715, -12.014, 12.588], [-5.82, -0.275, 12.643], [-2.585, -3.401, 14.308], [-5.519, -8.862, 14.348], [-2.48, -9.507, 14.356], [-5.605, -2.757, 14.362], [-4.432, -5.223, 14.402], [-1.352, -7.07, 14.453], [-4.398, -11.297, 14.473], [-1.428, -0.984, 14.49], [-2.631, -11.902, 16.421], [-2.634, -5.778, 16.397], [-3.746, -8.253, 16.385], [-3.786, -2.144, 16.379], [-0.72, -10.129, 16.384], [-0.746, -4.009, 16.382], [-5.672, -0.355, 16.399], [-5.657, -6.481, 16.405], [-2.523, -9.535, 18.364], [-2.528, -3.407, 18.362], [-1.396, -0.952, 18.389], [-1.392, -7.073, 18.381], [-5.56, -8.846, 18.36], [-5.568, -2.722, 18.37], [-4.438, -11.311, 18.386], [-4.435, -5.181, 18.38], [-2.646, -11.912, 20.357], [-2.642, -5.785, 20.361], [-3.774, -8.243, 20.336], [-3.778, -2.121, 20.344], [-0.732, -10.137, 20.34], [-0.735, -4.013, 20.346], [-5.686, -0.344, 20.366], [-5.678, -6.469, 20.358], [-2.537, -9.546, 22.304], [-2.536, -3.414, 22.327], [-1.424, -0.94, 22.338], [-1.381, -7.049, 22.345], [-5.572, -8.837, 22.332], [-5.59, -2.711, 22.322], [-4.449, -11.32, 22.342], [-4.426, -5.184, 22.345]]}, "structure_relaxed_in_r2scan": {"lattice_angstrom": [[-6.077, 0.0, 0.0], [0.0, -12.256, 0.0], [2.42, -0.269, 38.618]], "species": ["Sb", "Sb", "Sb", "Sb", "Rh", "Rh", "Rh", "Rh", "Rh", "Rh", "Rh", "Sb", "Sb", "Sb", "Sb", "Rh", "O", "O", "O", "O", "Ga", "Ga", "Ga", "Ga", "O", "O", "O", "O", "Ga", "Ga", "Ga", "Ga", "O", "O", "O", "O", "O", "O", "O", "O", "Ga", "Ga", "Ga", "Ga", "O", "O", "O", "O", "Ga", "Ga", "Ga", "Ga", "O", "O", "O", "O", "O", "O", "O", "O", "Ga", "Ga", "Ga", "Ga", "O", "O", "O", "O", "Ga", "Ga", "Ga", "Ga", "O", "O", "O", "O", "O", "O", "O", "O", "Ga", "Ga", "Ga", "Ga", "O", "O", "O", "O", "Ga", "Ga", "Ga", "Ga", "O", "O", "O", "O", "O", "O", "O", "O", "Ga", "Ga", "Ga", "Ga", "O", "O", "O", "O", "Ga", "Ga", "Ga", "Ga", "O", "O", "O", "O", "O", "O", "O", "O", "Ga", "Ga", "Ga", "Ga", "O", "O", "O", "O", "Ga", "Ga", "Ga", "Ga", "O", "O", "O", "O", "O", "O", "O", "O", "Ga", "Ga", "Ga", "Ga", "O", "O", "O", "O", "Ga", "Ga", "Ga", "Ga", "O", "O", "O", "O", "O", "O", "O", "O", "Ga", "Ga", "Ga", "Ga", "O", "O", "O", "O", "Ga", "Ga", "Ga", "Ga", "O", "O", "O", "O", "Rh", "Sb", "Sb", "Sb", "Sb", "Rh", "Rh", "Rh", "Rh", "Rh", "Rh", "Rh", "Sb", "Sb", "Sb", "Sb", "Rh", "Rh", "Sb", "Sb", "Sb", "Sb", "Rh", "Rh", "Rh", "Rh", "Sb", "Sb", "Rh", "Rh", "Sb", "Sb", "Rh", "Rh", "Sb", "Sb", "Sb", "Sb", "Rh", "Rh", "Rh", "Rh", "Sb", "Sb", "Rh", "Rh", "Sb", "Sb"], "cartesian_positions_angstrom": [[-0.08, -7.914, -14.465], [-3.177, -9.901, -14.442], [-0.149, -1.848, -14.411], [-3.132, -3.707, -14.398], [-1.951, -6.174, -14.336], [-5.079, -11.656, -14.287], [-2.035, -12.338, -14.333], [-4.956, -5.505, -14.273], [-1.792, -8.64, -12.656], [-4.879, -9.133, -12.595], [-4.934, -3.008, -12.533], [-0.813, -10.974, -12.479], [-0.658, -4.873, -12.48], [-3.835, -0.722, -12.398], [-3.64, -6.868, -12.423], [-1.894, -2.503, -12.444], [-1.289, -11.934, -10.746], [-0.218, -5.846, -10.74], [-3.244, -5.914, -10.691], [-4.343, -12.058, -10.682], [-0.122, -2.689, -10.273], [-1.481, -8.851, -10.222], [-3.032, -2.785, -10.206], [-4.534, -8.904, -10.15], [-4.633, -3.696, -9.831], [-2.991, -9.85, -9.723], [-6.045, -9.863, -9.684], [-1.559, -3.764, -9.617], [-4.694, -5.584, -9.473], [-2.912, -11.734, -9.448], [-1.636, -5.651, -9.437], [-5.965, -11.763, -9.433], [-4.614, -7.52, -8.856], [-6.056, -1.396, -8.867], [-2.986, -1.403, -8.845], [-1.554, -7.528, -8.84], [-3.1, -5.498, -8.087], [-4.518, -11.623, -8.084], [-0.027, -5.501, -8.082], [-1.484, -11.624, -8.079], [-4.527, -1.276, -7.437], [-1.502, -1.277, -7.424], [-0.022, -7.395, -7.421], [-3.071, -7.392, -7.424], [-4.545, -3.172, -7.093], [-3.056, -9.287, -7.052], [-0.012, -9.287, -7.036], [-1.51, -3.158, -7.01], [0.009, -4.151, -6.79], [-3.028, -4.158, -6.787], [-1.533, -10.275, -6.786], [-4.57, -10.284, -6.781], [-4.576, -7.042, -6.258], [-3.026, -0.912, -6.259], [-1.54, -7.037, -6.261], [0.022, -0.923, -6.269], [-4.559, -10.77, -5.016], [-3.04, -4.641, -5.018], [-1.522, -10.767, -5.019], [0.005, -4.638, -5.02], [-4.557, -7.505, -4.484], [-3.038, -1.377, -4.484], [-1.519, -7.505, -4.484], [0.0, -1.377, -4.484], [-4.557, -2.371, -4.196], [-3.038, -8.498, -4.196], [-1.519, -2.371, -4.196], [0.0, -8.498, -4.196], [-4.557, -4.28, -3.866], [-3.038, -10.408, -3.866], [-1.519, -4.28, -3.866], [0.0, -10.408, -3.866], [-4.557, -6.171, -3.178], [-3.038, -0.043, -3.178], [-1.519, -6.171, -3.178], [0.0, -0.043, -3.178], [-4.557, -10.242, -2.462], [-3.038, -4.115, -2.462], [-1.519, -10.242, -2.462], [0.0, -4.115, -2.462], [-4.557, -12.133, -1.775], [-3.038, -6.005, -1.775], [-1.519, -12.133, -1.775], [0.0, -6.005, -1.775], [-4.557, -1.787, -1.445], [-3.038, -7.915, -1.445], [-1.519, -1.787, -1.445], [0.0, -7.915, -1.445], [-4.557, -8.908, -1.156], [-3.038, -2.78, -1.156], [-1.519, -8.908, -1.156], [0.0, -2.78, -1.156], [-4.557, -5.652, -0.616], [-3.038, -11.78, -0.616], [-1.519, -5.652, -0.616], [0.0, -11.78, -0.616], [-4.557, -9.376, 0.616], [-3.038, -3.248, 0.616], [-1.519, -9.376, 0.616], [0.0, -3.248, 0.616], [-4.557, -6.119, 1.156], [-3.038, -12.247, 1.156], [-1.519, -6.119, 1.156], [0.0, -12.247, 1.156], [-4.557, -0.985, 1.445], [-3.038, -7.113, 1.445], [-1.519, -0.985, 1.445], [0.0, -7.113, 1.445], [-4.557, -2.894, 1.775], [-3.038, -9.022, 1.775], [-1.519, -2.894, 1.775], [0.0, -9.022, 1.775], [-4.557, -4.785, 2.462], [-3.038, -10.913, 2.462], [-1.519, -4.785, 2.462], [0.0, -10.913, 2.462], [-4.557, -8.857, 3.178], [-3.038, -2.729, 3.178], [-1.519, -8.857, 3.178], [0.0, -2.729, 3.178], [-4.557, -10.747, 3.866], [-3.038, -4.619, 3.866], [-1.519, -10.747, 3.866], [0.0, -4.619, 3.866], [-4.557, -0.401, 4.196], [-3.038, -6.529, 4.196], [-1.519, -0.401, 4.196], [0.0, -6.529, 4.196], [-4.557, -7.522, 4.484], [-3.038, -1.394, 4.484], [-1.519, -7.522, 4.484], [0.0, -1.394, 4.484], [-4.556, -4.26, 5.019], [-3.036, -10.386, 5.017], [-1.524, -4.261, 5.021], [0.003, -10.388, 5.02], [-4.569, -7.986, 6.26], [-3.019, -1.857, 6.259], [-1.541, -7.975, 6.27], [0.021, -1.861, 6.262], [-3.025, -10.871, 6.782], [-6.063, -10.879, 6.787], [-4.567, -4.741, 6.789], [-1.527, -4.748, 6.791], [-0.008, -5.74, 7.013], [-1.507, -11.867, 7.039], [-4.54, -11.868, 7.054], [-3.05, -5.727, 7.095], [-4.525, -1.507, 7.425], [-1.497, -1.503, 7.423], [-0.017, -7.622, 7.425], [-3.068, -7.623, 7.44], [-0.035, -9.53, 8.081], [-1.491, -3.398, 8.084], [-3.076, -9.532, 8.088], [-4.496, -3.401, 8.091], [-6.042, -1.371, 8.843], [-4.61, -7.496, 8.848], [-2.982, -1.38, 8.859], [-1.538, -7.503, 8.871], [-1.629, -9.392, 9.437], [-5.96, -3.248, 9.441], [-4.683, -9.421, 9.451], [-2.901, -3.316, 9.477], [-6.036, -5.135, 9.622], [-1.55, -11.292, 9.69], [-4.603, -11.305, 9.728], [-2.963, -5.203, 9.834], [-3.06, 0.005, 10.154], [-4.562, -6.115, 10.211], [-0.036, -0.049, 10.226], [-1.398, -6.21, 10.277], [-4.35, -2.985, 10.695], [-3.252, -9.097, 10.686], [-1.3, -3.054, 10.745], [-0.23, -9.22, 10.751], [-5.698, -6.398, 12.451], [-3.953, -2.034, 12.429], [-3.758, -8.18, 12.404], [-0.859, -4.028, 12.485], [-0.704, -10.183, 12.484], [-2.658, -5.894, 12.54], [-2.714, -12.026, 12.601], [-5.802, -0.261, 12.662], [-2.637, -3.397, 14.28], [-5.558, -8.822, 14.34], [-2.514, -9.502, 14.294], [-5.642, -2.73, 14.342], [-4.46, -5.196, 14.406], [-1.366, -7.055, 14.419], [-4.415, -11.259, 14.45], [-1.436, -0.988, 14.472], [-2.615, -11.889, 16.375], [-2.625, -5.778, 16.373], [-3.747, -8.252, 16.346], [-3.793, -2.134, 16.357], [-0.721, -10.107, 16.356], [-0.748, -4.005, 16.358], [-5.661, -0.339, 16.376], [-5.647, -6.481, 16.4], [-2.529, -9.529, 18.341], [-2.536, -3.404, 18.34], [-1.407, -0.943, 18.33], [-1.401, -7.069, 18.332], [-5.566, -8.835, 18.348], [-5.58, -2.713, 18.346], [-4.44, -11.294, 18.33], [-4.44, -5.167, 18.327], [-2.643, -11.901, 20.287], [-2.635, -5.771, 20.288], [-3.764, -8.232, 20.298], [-3.77, -2.106, 20.296], [-0.731, -10.136, 20.298], [-0.731, -4.008, 20.301], [-5.681, -0.339, 20.28], [-5.668, -6.462, 20.282], [-2.556, -9.541, 22.254], [-2.546, -3.396, 22.255], [-1.424, -0.922, 22.281], [-1.378, -7.04, 22.27], [-5.587, -8.834, 22.252], [-5.6, -2.693, 22.228], [-4.45, -11.322, 22.271], [-4.423, -5.168, 22.269]]}}, {"contact_face": "(111)", "contact_strains_percent": [6.9, 1.8], "area_angstrom2": 55.9, "formula": "Ga48O72Rh18Sb20", "electron_barrier_eV": 1.01, "hole_barrier_eV": 3.18, "interface_energy_J_per_m2": 1.3, "k_mesh": [4, 4, 1], "largest_force_eV_per_angstrom": 0.113, "relaxation_settled": true, "thickest_mixed_layer_angstrom": 0.0, "contact_atoms": 38, "contact_atoms_over_3.6_angstrom_from_the_semiconductors": 26, "structure_from_the_learned_potential": {"lattice_angstrom": [[4.557, 6.128, 0.0], [-4.557, 6.128, 0.0], [-1.047, 0.99, 36.669]], "species": ["Sb", "Sb", "Rh", "Sb", "Rh", "Rh", "Rh", "Sb", "Rh", "Sb", "Sb", "Sb", "O", "O", "O", "Ga", "Ga", "Ga", "O", "O", "O", "Ga", "Ga", "Ga", "O", "O", "O", "O", "O", "O", "Ga", "Ga", "Ga", "O", "O", "O", "Ga", "Ga", "Ga", "O", "O", "O", "O", "O", "O", "Ga", "Ga", "Ga", "O", "O", "O", "Ga", "Ga", "Ga", "O", "O", "O", "O", "O", "O", "Ga", "Ga", "Ga", "O", "O", "O", "Ga", "Ga", "Ga", "O", "O", "O", "O", "O", "O", "Ga", "Ga", "Ga", "O", "O", "O", "Ga", "Ga", "Ga", "O", "O", "O", "O", "O", "O", "Ga", "Ga", "Ga", "O", "O", "O", "Ga", "Ga", "Ga", "O", "O", "O", "O", "O", "O", "Ga", "Ga", "Ga", "O", "O", "O", "Ga", "Ga", "Ga", "O", "O", "O", "O", "O", "O", "Ga", "Ga", "Ga", "O", "O", "O", "Ga", "Ga", "Ga", "O", "O", "O", "Sb", "Sb", "Sb", "Rh", "Sb", "Rh", "Rh", "Rh", "Sb", "Rh", "Sb", "Rh", "Sb", "Sb", "Rh", "Rh", "Sb", "Rh", "Sb", "Sb", "Rh", "Sb", "Rh", "Rh", "Sb", "Rh"], "cartesian_positions_angstrom": [[-1.127, 2.952, -15.579], [-2.204, 6.349, -15.38], [-0.248, 0.33, -15.441], [-0.368, 9.793, -15.277], [-0.189, 4.984, -14.068], [1.781, 7.576, -13.994], [-2.921, 6.396, -12.821], [1.66, 3.123, -12.881], [-0.152, 9.806, -12.722], [3.563, 6.162, -12.677], [-2.091, 3.801, -12.595], [-0.331, 7.117, -12.512], [3.074, 6.345, -10.719], [-0.004, 6.34, -10.698], [-3.0, 6.281, -10.663], [-0.026, 9.548, -10.259], [1.51, 3.32, -10.154], [-1.555, 3.34, -10.065], [-0.021, 2.364, -9.845], [1.47, 8.502, -9.772], [-1.52, 8.512, -9.772], [0.048, 0.439, -9.519], [1.526, 6.615, -9.497], [-1.544, 6.604, -9.471], [1.51, 4.717, -8.917], [-0.005, 10.822, -8.846], [-1.507, 4.701, -8.811], [3.038, 6.746, -8.126], [-0.004, 6.738, -8.103], [-3.044, 6.747, -8.08], [3.049, 4.85, -7.435], [-3.047, 4.851, -7.398], [-0.008, 4.86, -7.4], [-0.003, 2.945, -7.115], [-1.521, 9.079, -7.092], [1.525, 9.076, -7.082], [0.0, 8.086, -6.799], [3.04, 8.07, -6.793], [-3.039, 8.091, -6.781], [-1.524, 5.224, -6.258], [-0.007, 11.347, -6.265], [1.524, 5.2, -6.283], [3.04, 7.602, -5.03], [0.0, 7.608, -5.033], [-3.04, 7.608, -5.024], [-1.519, 4.751, -4.484], [0.0, 10.878, -4.484], [1.519, 4.751, -4.484], [-1.519, 9.885, -4.196], [0.0, 3.757, -4.196], [1.519, 9.885, -4.196], [-1.519, 7.976, -3.866], [0.0, 1.848, -3.866], [1.519, 7.976, -3.866], [-1.519, 6.085, -3.178], [0.0, 12.213, -3.178], [1.519, 6.085, -3.178], [3.038, 8.141, -2.462], [0.0, 8.141, -2.462], [-3.038, 8.141, -2.462], [3.038, 6.251, -1.775], [0.0, 6.251, -1.775], [-3.038, 6.251, -1.775], [3.038, 4.341, -1.445], [0.0, 4.341, -1.445], [-3.038, 4.341, -1.445], [-1.519, 3.348, -1.156], [0.0, 9.476, -1.156], [1.519, 3.348, -1.156], [-1.519, 6.604, -0.616], [0.0, 0.476, -0.616], [1.519, 6.604, -0.616], [-1.519, 2.88, 0.616], [0.0, 9.008, 0.616], [1.519, 2.88, 0.616], [-1.519, 6.136, 1.156], [0.0, 0.008, 1.156], [1.519, 6.136, 1.156], [3.038, 5.143, 1.445], [0.0, 5.143, 1.445], [-3.038, 5.143, 1.445], [-1.519, 9.361, 1.775], [0.0, 3.233, 1.775], [1.519, 9.361, 1.775], [-1.519, 7.471, 2.462], [0.0, 1.343, 2.462], [1.519, 7.471, 2.462], [-1.519, 3.399, 3.178], [0.0, 9.527, 3.178], [1.519, 3.399, 3.178], [3.038, 7.636, 3.866], [0.0, 7.636, 3.866], [-3.038, 7.636, 3.866], [3.038, 5.727, 4.196], [0.0, 5.727, 4.196], [-3.038, 5.727, 4.196], [-1.519, 4.734, 4.484], [0.0, 10.861, 4.484], [1.519, 4.734, 4.484], [-1.517, 8.005, 5.025], [0.0, 1.878, 5.033], [1.517, 8.011, 5.03], [-1.525, 4.286, 6.284], [0.006, 10.394, 6.266], [1.523, 4.262, 6.258], [-1.517, 7.522, 6.782], [1.519, 7.542, 6.793], [0.001, 1.399, 6.8], [3.034, 6.537, 7.082], [-3.036, 6.533, 7.093], [0.003, 6.54, 7.115], [0.007, 4.625, 7.401], [3.046, 4.633, 7.398], [-3.05, 4.634, 7.435], [-1.515, 8.866, 8.081], [0.003, 2.748, 8.102], [1.52, 8.866, 8.124], [1.506, 4.783, 8.81], [0.003, 10.918, 8.846], [-1.512, 4.767, 8.917], [1.542, 2.881, 9.472], [-1.526, 2.87, 9.498], [-0.049, 9.045, 9.518], [-3.038, 7.099, 9.775], [3.087, 7.109, 9.772], [0.02, 7.12, 9.844], [1.554, 6.145, 10.063], [-1.511, 6.164, 10.153], [0.024, 12.192, 10.255], [-1.557, 9.334, 10.662], [0.005, 3.148, 10.698], [1.483, 9.267, 10.714], [0.337, 2.367, 12.51], [2.097, 5.69, 12.59], [0.997, 9.456, 12.673], [0.158, 11.935, 12.719], [-1.65, 6.366, 12.88], [-1.634, 9.219, 12.822], [2.778, 8.045, 13.986], [0.204, 4.499, 14.068], [-4.178, 5.811, 15.273], [0.26, 9.15, 15.438], [2.214, 3.129, 15.381], [-1.559, 6.548, 15.684], [1.143, 6.531, 15.578], [-1.615, 3.792, 15.863], [0.308, 1.824, 16.782], [3.094, 5.201, 17.055], [0.442, 9.327, 18.008], [0.403, 6.595, 18.168], [-2.262, 6.626, 18.224], [1.227, 3.843, 18.445], [-1.435, 3.871, 18.497], [3.077, 7.269, 18.657], [0.435, 11.391, 19.615], [-1.336, 8.638, 19.89], [0.579, 6.681, 20.803], [0.528, 3.92, 20.98]]}, "structure_relaxed_in_r2scan": {"lattice_angstrom": [[4.557, 6.128, 0.0], [-4.557, 6.128, 0.0], [-1.008, 0.85, 36.628]], "species": ["Sb", "Sb", "Rh", "Sb", "Rh", "Rh", "Rh", "Sb", "Rh", "Sb", "Sb", "Sb", "O", "O", "O", "Ga", "Ga", "Ga", "O", "O", "O", "Ga", "Ga", "Ga", "O", "O", "O", "O", "O", "O", "Ga", "Ga", "Ga", "O", "O", "O", "Ga", "Ga", "Ga", "O", "O", "O", "O", "O", "O", "Ga", "Ga", "Ga", "O", "O", "O", "Ga", "Ga", "Ga", "O", "O", "O", "O", "O", "O", "Ga", "Ga", "Ga", "O", "O", "O", "Ga", "Ga", "Ga", "O", "O", "O", "O", "O", "O", "Ga", "Ga", "Ga", "O", "O", "O", "Ga", "Ga", "Ga", "O", "O", "O", "O", "O", "O", "Ga", "Ga", "Ga", "O", "O", "O", "Ga", "Ga", "Ga", "O", "O", "O", "O", "O", "O", "Ga", "Ga", "Ga", "O", "O", "O", "Ga", "Ga", "Ga", "O", "O", "O", "O", "O", "O", "Ga", "Ga", "Ga", "O", "O", "O", "Ga", "Ga", "Ga", "O", "O", "O", "Sb", "Sb", "Sb", "Rh", "Sb", "Rh", "Rh", "Rh", "Sb", "Rh", "Sb", "Rh", "Sb", "Sb", "Rh", "Rh", "Sb", "Rh", "Sb", "Sb", "Rh", "Sb", "Rh", "Rh", "Sb", "Rh"], "cartesian_positions_angstrom": [[-1.196, 3.026, -15.572], [-2.234, 6.426, -15.367], [-0.27, 0.427, -15.44], [-0.442, 9.93, -15.277], [-0.24, 5.09, -14.087], [1.769, 7.576, -13.987], [-2.944, 6.4, -12.82], [1.68, 3.137, -12.874], [-0.128, 9.833, -12.731], [3.524, 6.161, -12.651], [-2.091, 3.803, -12.603], [-0.332, 7.17, -12.501], [3.08, 6.31, -10.693], [-0.011, 6.344, -10.709], [-3.001, 6.284, -10.652], [0.005, 9.546, -10.258], [1.521, 3.31, -10.154], [-1.538, 3.333, -10.082], [-0.009, 2.355, -9.819], [1.492, 8.486, -9.764], [-1.502, 8.51, -9.784], [0.056, 0.437, -9.503], [1.526, 6.608, -9.488], [-1.542, 6.599, -9.468], [1.512, 4.709, -8.902], [0.008, 10.815, -8.827], [-1.499, 4.693, -8.806], [3.04, 6.74, -8.113], [-0.0, 6.737, -8.099], [-3.034, 6.745, -8.07], [3.053, 4.85, -7.437], [-3.041, 4.849, -7.404], [-0.005, 4.856, -7.412], [0.0, 2.946, -7.096], [-1.519, 9.081, -7.084], [1.528, 9.075, -7.069], [0.002, 8.089, -6.804], [3.043, 8.073, -6.796], [-3.036, 8.094, -6.782], [-1.519, 5.213, -6.254], [-0.003, 11.34, -6.259], [1.526, 5.191, -6.278], [3.04, 7.612, -5.025], [0.0, 7.618, -5.029], [-3.039, 7.618, -5.018], [-1.519, 4.751, -4.484], [0.0, 10.878, -4.484], [1.519, 4.751, -4.484], [-1.519, 9.885, -4.196], [0.0, 3.757, -4.196], [1.519, 9.885, -4.196], [-1.519, 7.976, -3.866], [0.0, 1.848, -3.866], [1.519, 7.976, -3.866], [-1.519, 6.085, -3.178], [0.0, 12.213, -3.178], [1.519, 6.085, -3.178], [3.038, 8.141, -2.462], [0.0, 8.141, -2.462], [-3.038, 8.141, -2.462], [3.038, 6.251, -1.775], [0.0, 6.251, -1.775], [-3.038, 6.251, -1.775], [3.038, 4.341, -1.445], [0.0, 4.341, -1.445], [-3.038, 4.341, -1.445], [-1.519, 3.348, -1.156], [0.0, 9.476, -1.156], [1.519, 3.348, -1.156], [-1.519, 6.604, -0.616], [0.0, 0.476, -0.616], [1.519, 6.604, -0.616], [-1.519, 2.88, 0.616], [0.0, 9.008, 0.616], [1.519, 2.88, 0.616], [-1.519, 6.136, 1.156], [0.0, 0.008, 1.156], [1.519, 6.136, 1.156], [3.038, 5.143, 1.445], [0.0, 5.143, 1.445], [-3.038, 5.143, 1.445], [-1.519, 9.361, 1.775], [0.0, 3.233, 1.775], [1.519, 9.361, 1.775], [-1.519, 7.471, 2.462], [0.0, 1.343, 2.462], [1.519, 7.471, 2.462], [-1.519, 3.399, 3.178], [0.0, 9.527, 3.178], [1.519, 3.399, 3.178], [3.038, 7.636, 3.866], [0.0, 7.636, 3.866], [-3.038, 7.636, 3.866], [3.038, 5.727, 4.196], [0.0, 5.727, 4.196], [-3.038, 5.727, 4.196], [-1.519, 4.734, 4.484], [0.0, 10.861, 4.484], [1.519, 4.734, 4.484], [-1.519, 7.995, 5.018], [-0.0, 1.868, 5.029], [1.517, 8.002, 5.025], [-1.526, 4.296, 6.279], [0.003, 10.403, 6.26], [1.518, 4.275, 6.256], [-1.521, 7.524, 6.783], [1.515, 7.545, 6.798], [-0.002, 1.401, 6.805], [3.029, 6.542, 7.07], [-3.038, 6.537, 7.084], [-0.0, 6.543, 7.096], [0.004, 4.633, 7.412], [3.041, 4.64, 7.405], [-3.054, 4.64, 7.437], [-1.523, 8.873, 8.071], [0.0, 2.753, 8.1], [1.518, 8.878, 8.115], [1.499, 4.798, 8.806], [-0.008, 10.932, 8.829], [-1.513, 4.782, 8.903], [1.542, 2.893, 9.47], [-1.527, 2.884, 9.49], [-0.056, 9.055, 9.506], [-3.056, 7.11, 9.784], [3.066, 7.134, 9.764], [0.008, 7.136, 9.819], [1.538, 6.159, 10.083], [-1.522, 6.182, 10.155], [-0.005, 12.203, 10.26], [-1.556, 9.337, 10.654], [0.011, 3.151, 10.71], [1.477, 9.311, 10.696], [0.332, 2.335, 12.506], [2.091, 5.702, 12.606], [1.033, 9.472, 12.654], [0.127, 11.926, 12.733], [-1.68, 6.365, 12.875], [-1.613, 9.233, 12.824], [2.79, 8.064, 13.996], [0.234, 4.423, 14.088], [-4.124, 5.727, 15.281], [0.266, 9.096, 15.443], [2.23, 3.097, 15.37], [-1.474, 6.541, 15.636], [1.186, 6.494, 15.573], [-1.624, 3.808, 15.855], [0.349, 1.743, 16.76], [3.079, 5.229, 17.053], [0.452, 9.242, 18.0], [0.365, 6.553, 18.165], [-2.269, 6.58, 18.196], [1.249, 3.807, 18.436], [-1.384, 3.836, 18.466], [3.086, 7.275, 18.631], [0.461, 11.285, 19.581], [-1.37, 8.642, 19.868], [0.607, 6.569, 20.775], [0.457, 3.839, 20.997]]}}, {"contact_face": "(100)", "contact_strains_percent": [5.9, -5.7], "area_angstrom2": 74.5, "formula": "Ga64O96Rh32Sb36", "electron_barrier_eV": 0.63, "hole_barrier_eV": 3.55, "interface_energy_J_per_m2": 1.72, "rough_electron_barriers_at_the_semiconductors_upper_and_lower_faces_from_the_field_in_its_middle_eV": [0.43, 0.84], "k_mesh": [4, 4, 1], "largest_force_eV_per_angstrom": 0.091, "relaxation_settled": true, "thickest_mixed_layer_angstrom": 0.0, "contact_atoms": 68, "contact_atoms_over_3.6_angstrom_from_the_semiconductors": 54, "structure_from_the_learned_potential": {"lattice_angstrom": [[4.557, 6.128, 0.0], [-7.596, 6.128, 0.0], [2.32, -2.576, 40.565]], "species": ["Sb", "Sb", "Sb", "Rh", "Rh", "Rh", "Rh", "Rh", "Rh", "Sb", "Sb", "Sb", "Sb", "Sb", "Sb", "Rh", "O", "O", "O", "O", "Ga", "Ga", "Ga", "Ga", "O", "O", "O", "O", "Ga", "Ga", "Ga", "Ga", "O", "O", "O", "O", "O", "O", "O", "O", "Ga", "Ga", "Ga", "Ga", "O", "O", "O", "O", "Ga", "Ga", "Ga", "Ga", "O", "O", "O", "O", "O", "O", "O", "O", "Ga", "Ga", "Ga", "Ga", "O", "O", "O", "O", "Ga", "Ga", "Ga", "Ga", "O", "O", "O", "O", "O", "O", "O", "O", "Ga", "Ga", "Ga", "Ga", "O", "O", "O", "O", "Ga", "Ga", "Ga", "Ga", "O", "O", "O", "O", "O", "O", "O", "O", "Ga", "Ga", "Ga", "Ga", "O", "O", "O", "O", "Ga", "Ga", "Ga", "Ga", "O", "O", "O", "O", "O", "O", "O", "O", "Ga", "Ga", "Ga", "Ga", "O", "O", "O", "O", "Ga", "Ga", "Ga", "Ga", "O", "O", "O", "O", "O", "O", "O", "O", "Ga", "Ga", "Ga", "Ga", "O", "O", "O", "O", "Ga", "Ga", "Ga", "Ga", "O", "O", "O", "O", "O", "O", "O", "O", "Ga", "Ga", "Ga", "Ga", "O", "O", "O", "O", "Ga", "Ga", "Ga", "Ga", "O", "O", "O", "O", "Sb", "Sb", "Sb", "Sb", "Rh", "Sb", "Sb", "Rh", "Rh", "Rh", "Rh", "Rh", "Rh", "Sb", "Sb", "Sb", "Sb", "Sb", "Sb", "Rh", "Rh", "Rh", "Rh", "Rh", "Rh", "Sb", "Sb", "Sb", "Sb", "Sb", "Sb", "Rh", "Rh", "Rh", "Rh", "Rh", "Rh", "Sb", "Sb", "Sb", "Sb", "Sb", "Sb", "Rh", "Rh", "Rh", "Rh", "Rh", "Rh", "Sb", "Sb", "Sb"], "cartesian_positions_angstrom": [[-5.954, 8.108, -15.593], [2.05, 8.069, -15.554], [-1.894, 8.12, -15.497], [-2.367, 4.351, -14.42], [-1.721, 10.554, -14.408], [1.877, 4.391, -14.379], [-0.528, 0.623, -14.258], [-3.953, 6.94, -14.212], [0.058, 6.894, -14.112], [-0.311, 3.037, -13.434], [-3.654, 9.389, -13.047], [0.194, 9.362, -13.022], [-6.021, 6.327, -12.731], [-2.12, 6.161, -12.568], [2.167, 6.202, -12.544], [0.046, 4.818, -11.826], [-6.082, 6.073, -10.748], [-2.959, 6.259, -10.715], [2.97, 6.18, -10.693], [0.033, 6.439, -10.511], [-3.137, 9.464, -10.262], [0.048, 9.464, -10.258], [1.38, 3.456, -10.201], [-1.359, 3.479, -10.191], [-4.695, 8.478, -10.019], [-2.9, 2.452, -9.99], [-1.556, 8.554, -9.988], [0.006, 2.242, -9.805], [-4.562, 6.572, -9.547], [-0.022, 0.394, -9.522], [-1.491, 6.642, -9.415], [1.528, 6.654, -9.396], [-4.527, 4.676, -8.926], [-3.087, 10.784, -8.92], [-1.502, 4.716, -8.763], [1.514, 4.682, -8.76], [-3.056, 6.78, -8.159], [-6.069, 6.694, -8.157], [3.034, 6.738, -8.11], [0.008, 6.801, -8.027], [-3.019, 4.838, -7.439], [-1.517, 10.956, -7.447], [3.01, 4.816, -7.417], [0.004, 4.856, -7.381], [-4.57, 9.03, -7.159], [-1.528, 9.065, -7.156], [-3.024, 2.937, -7.138], [0.006, 2.93, -7.094], [-6.084, 8.042, -6.819], [-1.512, 1.949, -6.792], [-3.044, 8.082, -6.798], [0.004, 8.131, -6.748], [-3.043, 11.301, -6.298], [-4.551, 5.178, -6.298], [1.524, 5.225, -6.247], [-1.529, 5.235, -6.254], [-0.003, 7.623, -5.013], [-1.52, 1.474, -5.032], [-3.038, 7.614, -5.039], [-6.074, 7.591, -5.044], [-3.038, 10.878, -4.484], [-4.557, 4.751, -4.484], [1.519, 4.751, -4.484], [-1.519, 4.751, -4.484], [0.0, 3.757, -4.196], [-4.557, 9.885, -4.196], [-3.038, 3.757, -4.196], [-1.519, 9.885, -4.196], [0.0, 1.848, -3.866], [-4.557, 7.976, -3.866], [1.519, 7.976, -3.866], [-1.519, 7.976, -3.866], [-3.038, 12.213, -3.178], [-4.557, 6.085, -3.178], [1.519, 6.085, -3.178], [-1.519, 6.085, -3.178], [0.0, 8.141, -2.462], [-1.519, 2.013, -2.462], [-3.038, 8.141, -2.462], [-6.076, 8.141, -2.462], [0.0, 6.251, -1.775], [3.038, 6.251, -1.775], [-3.038, 6.251, -1.775], [-6.076, 6.251, -1.775], [0.0, 4.341, -1.445], [3.038, 4.341, -1.445], [-3.038, 4.341, -1.445], [-1.519, 10.469, -1.445], [0.0, 9.476, -1.156], [-1.519, 3.348, -1.156], [-3.038, 9.476, -1.156], [1.519, 3.348, -1.156], [0.0, 0.476, -0.616], [-4.557, 6.604, -0.616], [1.519, 6.604, -0.616], [-1.519, 6.604, -0.616], [0.0, 9.008, 0.616], [-1.519, 2.88, 0.616], [-3.038, 9.008, 0.616], [1.519, 2.88, 0.616], [0.0, 0.008, 1.156], [-4.557, 6.136, 1.156], [1.519, 6.136, 1.156], [-1.519, 6.136, 1.156], [0.0, 5.143, 1.445], [3.038, 5.143, 1.445], [-3.038, 5.143, 1.445], [-6.076, 5.143, 1.445], [0.0, 3.233, 1.775], [-4.557, 9.361, 1.775], [-3.038, 3.233, 1.775], [-1.519, 9.361, 1.775], [0.0, 1.343, 2.462], [-4.557, 7.471, 2.462], [1.519, 7.471, 2.462], [-1.519, 7.471, 2.462], [0.0, 9.527, 3.178], [-1.519, 3.399, 3.178], [-3.038, 9.527, 3.178], [1.519, 3.399, 3.178], [0.0, 7.636, 3.866], [-1.519, 1.509, 3.866], [-3.038, 7.636, 3.866], [-6.076, 7.636, 3.866], [0.0, 5.727, 4.196], [3.038, 5.727, 4.196], [-3.038, 5.727, 4.196], [-6.076, 5.727, 4.196], [-4.557, 4.734, 4.484], [-1.519, 4.734, 4.484], [-3.038, 10.861, 4.484], [1.519, 4.734, 4.484], [0.004, 1.862, 5.039], [-4.564, 8.009, 5.038], [1.524, 8.019, 5.026], [-1.52, 8.02, 5.036], [-4.546, 4.287, 6.284], [-1.518, 4.267, 6.269], [-3.046, 10.416, 6.287], [1.514, 4.28, 6.273], [1.522, 7.531, 6.772], [0.01, 1.365, 6.785], [-4.564, 7.532, 6.792], [-1.518, 7.55, 6.799], [0.002, 6.557, 7.082], [-3.039, 6.561, 7.103], [3.033, 6.539, 7.126], [-6.068, 6.525, 7.164], [-3.018, 4.668, 7.415], [-0.008, 4.664, 7.408], [-1.517, 10.739, 7.417], [3.024, 4.627, 7.423], [0.017, 2.725, 8.084], [-3.031, 2.736, 8.108], [-1.513, 8.881, 8.121], [-4.581, 8.857, 8.127], [-1.518, 4.829, 8.823], [1.506, 4.783, 8.844], [-4.524, 4.758, 8.888], [-3.046, 10.873, 8.916], [-1.503, 2.864, 9.352], [1.477, 2.883, 9.484], [0.048, 9.02, 9.51], [-3.057, 9.006, 9.506], [0.014, 7.147, 9.774], [-3.033, 7.134, 9.815], [3.094, 7.084, 9.84], [-6.112, 7.093, 9.939], [1.536, 6.158, 10.11], [-4.547, 6.136, 10.134], [-1.498, 6.115, 10.247], [-3.048, 12.172, 10.27], [-0.099, 3.234, 10.658], [-1.477, 9.334, 10.72], [-4.659, 9.291, 10.738], [-2.828, 3.142, 10.769], [-1.392, 3.357, 12.24], [-1.374, 8.549, 12.566], [-5.278, 8.579, 12.571], [1.097, 5.848, 12.673], [-1.498, 5.948, 12.718], [-4.073, 5.653, 12.704], [-3.112, 11.742, 12.969], [0.13, 1.892, 14.045], [-3.368, 7.948, 14.198], [0.51, 7.888, 14.254], [-1.176, 10.461, 14.265], [2.5, 4.347, 14.271], [-1.838, 3.968, 14.684], [-1.456, 6.5, 15.436], [2.627, 6.841, 15.402], [-5.517, 6.747, 15.444], [-3.868, 3.602, 16.124], [0.384, 3.701, 16.014], [-3.2, 9.786, 16.062], [-3.46, 7.332, 17.176], [0.544, 7.311, 17.219], [0.09, 1.265, 17.161], [-5.739, 4.936, 17.317], [-1.626, 4.854, 17.455], [2.431, 4.947, 17.272], [-5.432, 8.61, 18.408], [-1.415, 8.576, 18.44], [-1.919, 2.439, 18.453], [-3.691, 5.519, 19.064], [0.378, 5.503, 19.08], [-3.18, 11.675, 19.044], [-3.43, 7.969, 20.166], [0.621, 7.958, 20.189], [0.122, 1.848, 20.175], [-1.219, 10.4, 20.302], [-1.734, 4.263, 20.351], [2.343, 4.272, 20.292], [-5.518, 6.715, 21.427], [-1.464, 6.713, 21.421], [2.601, 6.717, 21.433], [-3.743, 3.654, 22.046], [0.329, 3.648, 22.052], [-3.236, 9.79, 22.039], [-3.515, 7.355, 23.151], [0.573, 7.336, 23.17], [0.068, 1.212, 23.172], [-5.696, 4.893, 23.313], [-1.61, 4.916, 23.31], [2.388, 4.902, 23.314], [-5.47, 8.608, 24.48], [-1.434, 8.542, 24.379], [-1.914, 2.479, 24.396]]}, "structure_relaxed_in_r2scan": {"lattice_angstrom": [[4.557, 6.128, 0.0], [-7.596, 6.128, 0.0], [2.215, -2.707, 40.595]], "species": ["Sb", "Sb", "Sb", "Rh", "Rh", "Rh", "Rh", "Rh", "Rh", "Sb", "Sb", "Sb", "Sb", "Sb", "Sb", "Rh", "O", "O", "O", "O", "Ga", "Ga", "Ga", "Ga", "O", "O", "O", "O", "Ga", "Ga", "Ga", "Ga", "O", "O", "O", "O", "O", "O", "O", "O", "Ga", "Ga", "Ga", "Ga", "O", "O", "O", "O", "Ga", "Ga", "Ga", "Ga", "O", "O", "O", "O", "O", "O", "O", "O", "Ga", "Ga", "Ga", "Ga", "O", "O", "O", "O", "Ga", "Ga", "Ga", "Ga", "O", "O", "O", "O", "O", "O", "O", "O", "Ga", "Ga", "Ga", "Ga", "O", "O", "O", "O", "Ga", "Ga", "Ga", "Ga", "O", "O", "O", "O", "O", "O", "O", "O", "Ga", "Ga", "Ga", "Ga", "O", "O", "O", "O", "Ga", "Ga", "Ga", "Ga", "O", "O", "O", "O", "O", "O", "O", "O", "Ga", "Ga", "Ga", "Ga", "O", "O", "O", "O", "Ga", "Ga", "Ga", "Ga", "O", "O", "O", "O", "O", "O", "O", "O", "Ga", "Ga", "Ga", "Ga", "O", "O", "O", "O", "Ga", "Ga", "Ga", "Ga", "O", "O", "O", "O", "O", "O", "O", "O", "Ga", "Ga", "Ga", "Ga", "O", "O", "O", "O", "Ga", "Ga", "Ga", "Ga", "O", "O", "O", "O", "Sb", "Sb", "Sb", "Sb", "Rh", "Sb", "Sb", "Rh", "Rh", "Rh", "Rh", "Rh", "Rh", "Sb", "Sb", "Sb", "Sb", "Sb", "Sb", "Rh", "Rh", "Rh", "Rh", "Rh", "Rh", "Sb", "Sb", "Sb", "Sb", "Sb", "Sb", "Rh", "Rh", "Rh", "Rh", "Rh", "Rh", "Sb", "Sb", "Sb", "Sb", "Sb", "Sb", "Rh", "Rh", "Rh", "Rh", "Rh", "Rh", "Sb", "Sb", "Sb"], "cartesian_positions_angstrom": [[-5.951, 8.191, -15.601], [2.053, 8.145, -15.541], [-1.861, 8.197, -15.497], [-2.288, 4.482, -14.377], [-1.654, 10.679, -14.379], [1.891, 4.49, -14.364], [-0.551, 0.681, -14.3], [-3.992, 6.984, -14.268], [0.028, 6.938, -14.102], [-0.281, 3.062, -13.413], [-3.629, 9.484, -13.069], [0.234, 9.433, -13.041], [-6.048, 6.476, -12.714], [-2.145, 6.321, -12.563], [2.153, 6.299, -12.536], [0.024, 4.812, -11.801], [-6.078, 6.048, -10.728], [-2.968, 6.226, -10.683], [2.963, 6.14, -10.668], [0.028, 6.442, -10.499], [-3.134, 9.478, -10.283], [0.044, 9.463, -10.269], [1.368, 3.453, -10.194], [-1.37, 3.478, -10.202], [-4.691, 8.482, -10.021], [-2.91, 2.445, -9.964], [-1.559, 8.555, -9.963], [-0.003, 2.233, -9.807], [-4.564, 6.573, -9.55], [-0.023, 0.39, -9.526], [-1.495, 6.642, -9.408], [1.528, 6.651, -9.39], [-4.53, 4.668, -8.898], [-3.081, 10.778, -8.892], [-1.501, 4.715, -8.745], [1.505, 4.68, -8.741], [-3.059, 6.78, -8.141], [-6.065, 6.698, -8.143], [3.032, 6.734, -8.092], [0.006, 6.802, -8.014], [-3.023, 4.843, -7.446], [-1.515, 10.957, -7.461], [3.013, 4.82, -7.423], [0.001, 4.862, -7.384], [-4.571, 9.038, -7.129], [-1.529, 9.07, -7.124], [-3.024, 2.945, -7.102], [0.006, 2.935, -7.066], [-6.086, 8.044, -6.823], [-1.512, 1.952, -6.794], [-3.045, 8.085, -6.798], [0.004, 8.135, -6.749], [-3.04, 11.3, -6.286], [-4.554, 5.176, -6.286], [1.524, 5.222, -6.237], [-1.53, 5.235, -6.242], [-0.002, 7.632, -5.002], [-1.52, 1.486, -5.021], [-3.038, 7.625, -5.028], [-6.074, 7.605, -5.033], [-3.038, 10.878, -4.484], [-4.557, 4.751, -4.484], [1.519, 4.751, -4.484], [-1.519, 4.751, -4.484], [0.0, 3.757, -4.196], [-4.557, 9.885, -4.196], [-3.038, 3.757, -4.196], [-1.519, 9.885, -4.196], [0.0, 1.848, -3.866], [-4.557, 7.976, -3.866], [1.519, 7.976, -3.866], [-1.519, 7.976, -3.866], [-3.038, 12.213, -3.178], [-4.557, 6.085, -3.178], [1.519, 6.085, -3.178], [-1.519, 6.085, -3.178], [0.0, 8.141, -2.462], [-1.519, 2.013, -2.462], [-3.038, 8.141, -2.462], [-6.076, 8.141, -2.462], [0.0, 6.251, -1.775], [3.038, 6.251, -1.775], [-3.038, 6.251, -1.775], [-6.076, 6.251, -1.775], [0.0, 4.341, -1.445], [3.038, 4.341, -1.445], [-3.038, 4.341, -1.445], [-1.519, 10.469, -1.445], [0.0, 9.476, -1.156], [-1.519, 3.348, -1.156], [-3.038, 9.476, -1.156], [1.519, 3.348, -1.156], [0.0, 0.476, -0.616], [-4.557, 6.604, -0.616], [1.519, 6.604, -0.616], [-1.519, 6.604, -0.616], [0.0, 9.008, 0.616], [-1.519, 2.88, 0.616], [-3.038, 9.008, 0.616], [1.519, 2.88, 0.616], [0.0, 0.008, 1.156], [-4.557, 6.136, 1.156], [1.519, 6.136, 1.156], [-1.519, 6.136, 1.156], [0.0, 5.143, 1.445], [3.038, 5.143, 1.445], [-3.038, 5.143, 1.445], [-6.076, 5.143, 1.445], [0.0, 3.233, 1.775], [-4.557, 9.361, 1.775], [-3.038, 3.233, 1.775], [-1.519, 9.361, 1.775], [0.0, 1.343, 2.462], [-4.557, 7.471, 2.462], [1.519, 7.471, 2.462], [-1.519, 7.471, 2.462], [0.0, 9.527, 3.178], [-1.519, 3.399, 3.178], [-3.038, 9.527, 3.178], [1.519, 3.399, 3.178], [0.0, 7.636, 3.866], [-1.519, 1.509, 3.866], [-3.038, 7.636, 3.866], [-6.076, 7.636, 3.866], [0.0, 5.727, 4.196], [3.038, 5.727, 4.196], [-3.038, 5.727, 4.196], [-6.076, 5.727, 4.196], [-4.557, 4.734, 4.484], [-1.519, 4.734, 4.484], [-3.038, 10.861, 4.484], [1.519, 4.734, 4.484], [0.007, 1.853, 5.024], [-4.56, 7.992, 5.029], [1.526, 8.011, 5.013], [-1.518, 8.01, 5.024], [-4.535, 4.301, 6.283], [-1.503, 4.272, 6.256], [-3.028, 10.422, 6.277], [1.53, 4.28, 6.259], [1.535, 7.532, 6.771], [0.024, 1.358, 6.78], [-4.549, 7.523, 6.797], [-1.504, 7.555, 6.802], [0.016, 6.557, 7.04], [-3.02, 6.56, 7.084], [3.046, 6.534, 7.085], [-6.054, 6.52, 7.138], [-2.998, 4.673, 7.428], [0.014, 4.668, 7.408], [-1.503, 10.741, 7.443], [3.043, 4.626, 7.427], [0.052, 2.723, 8.057], [-2.996, 2.743, 8.085], [-1.492, 8.88, 8.115], [-4.554, 8.858, 8.104], [-1.479, 4.838, 8.792], [1.535, 4.793, 8.81], [-4.485, 4.765, 8.899], [-3.008, 10.88, 8.89], [-1.46, 2.854, 9.327], [1.523, 2.875, 9.465], [0.086, 9.031, 9.508], [-3.039, 9.006, 9.516], [0.066, 7.163, 9.723], [-3.014, 7.131, 9.828], [3.144, 7.078, 9.785], [-6.042, 7.076, 9.923], [1.581, 6.166, 10.101], [-4.491, 6.091, 10.25], [-1.45, 6.133, 10.239], [-2.997, 12.178, 10.277], [-0.049, 3.235, 10.608], [-1.442, 9.335, 10.713], [-4.617, 9.346, 10.693], [-2.758, 3.149, 10.744], [-1.323, 3.374, 12.21], [-1.36, 8.538, 12.565], [-5.276, 8.562, 12.538], [1.154, 5.897, 12.657], [-1.405, 5.989, 12.679], [-3.959, 5.529, 12.872], [-3.105, 11.746, 12.97], [0.041, 1.923, 14.063], [-3.38, 7.928, 14.173], [0.488, 7.854, 14.299], [-1.242, 10.402, 14.287], [2.478, 4.325, 14.222], [-2.108, 4.036, 14.535], [-1.513, 6.491, 15.425], [2.586, 6.817, 15.398], [-5.605, 6.755, 15.419], [-3.948, 3.554, 16.18], [0.252, 3.694, 15.986], [-3.287, 9.749, 16.063], [-3.54, 7.278, 17.194], [0.472, 7.259, 17.256], [-0.016, 1.196, 17.203], [-5.835, 4.924, 17.286], [-1.734, 4.832, 17.401], [2.341, 4.936, 17.225], [-5.527, 8.574, 18.356], [-1.496, 8.529, 18.427], [-1.99, 2.398, 18.428], [-3.767, 5.486, 19.07], [0.296, 5.45, 19.08], [-3.255, 11.634, 19.054], [-3.507, 7.953, 20.188], [0.559, 7.944, 20.203], [0.048, 1.823, 20.227], [-1.271, 10.354, 20.247], [-1.794, 4.208, 20.294], [2.276, 4.219, 20.235], [-5.584, 6.688, 21.422], [-1.529, 6.689, 21.406], [2.54, 6.692, 21.418], [-3.797, 3.615, 22.07], [0.267, 3.621, 22.083], [-3.295, 9.762, 22.066], [-3.55, 7.29, 23.166], [0.513, 7.264, 23.202], [0.024, 1.15, 23.228], [-5.742, 4.877, 23.272], [-1.688, 4.9, 23.269], [2.32, 4.885, 23.253], [-5.508, 8.578, 24.478], [-1.491, 8.489, 24.39], [-1.956, 2.432, 24.405]]}}], "notes_on_the_results": {"notes": ["the search could add or remove atoms at the chemical potentials given, as if from a reservoir, and the interface energy includes what that gained; had the two crystals been their only source, with pure elements left over, the same cells would give 1.62 J/m², or less if those elements reacted in turn", "the valence edge is the highest level on the k-mesh, without spin–orbit coupling, so the gap and the hole barrier may be a little over this method's converged values"]}, "run_times": ["structure search with the learned potential PET-MAD, 7 runs (158 to 228 atoms): 880 to 1,421 s each on 16 vCPUs (AMD EPYC).", "r²SCAN relaxation, 4 runs (158 to 228 atoms): 224 to 1,742 s each on 16 vCPUs (Intel Xeon).", "r²SCAN single point (158 atoms): 541 s on 16 vCPUs (AMD EPYC).", "r²SCAN single point, 2 runs (158 to 224 atoms): 215 to 787 s each on 16 vCPUs (AMD EPYC, Intel Xeon).", "r²SCAN single point (228 atoms): 292 s on 60 vCPUs (Intel Xeon)."]}